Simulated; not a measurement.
{"step": "SiH2I2* → SiHI2* + H*", "covered_by": "Cl*, 14 in the cell, or 8.8 a nm²", "face": "MnP-type RhSi(011)", "about": "Part of a network of reactions for the thermal atomic layer deposition of RhSi on itself. The slab was cut from the crystal at rev-vdW-DF2's lattice (a = 5.570, b = 3.107, c = 6.393 Å), and is 7.0 Å thick, with its lowest 50% of atoms held and Si outermost. In rev-vdW-DF2 it had the lowest surface energy of 38 endings of 9 low-index faces that aren't polar, each in its smallest cell, at chemical potentials midway between those of the film's equilibria with its two neighbouring solids. In rev-vdW-DF2's tests of this slab with Cl, CO and an adatom, a finer k-mesh than the energies' moved an energy of adsorption by up to 0.02 eV (1.2%), and more held layers by 0.05 eV (3.8%), where the percentages are of those energies' mean size. The film is taken to be this form of the crystal, though it may grow in another, or be amorphous.", "method": "Plane-wave PAW DFT in our DFT code. rev-vdW-DF2 made the structures and vibrations, from starts that learned potentials proposed, and r²SCAN+rVV10, optB88-vdW and RPBE are single points on those structures. optB88-vdW is close kin to rev-vdW-DF2, so their agreement shows little. RPBE has no dispersion, so it binds large fragments too weakly, to the slab and to each other. A star marks what is adsorbed. Energies are electronic, with no zero-point energy unless they say so. PET-MAD ran with D3 dispersion. The slab is Rh48Si48, with its lowest 48 atoms held, in a cell of 1.58 nm² by 25 Å, with a dipole correction. Its k-mesh is 2×2 shifted for structures and 2×2 shifted for energies, which are extrapolated from a Gaussian smearing of 0.2 eV. Each energy had a search for lower electronic states. rev-vdW-DF2's also tested for a magnet, and the other methods have spin only where it found one. In a bond or a structure the slab's atoms are marked (s) and the layer's (l), and z is from the slab's highest atom under the layer alone. Atoms count as bonded within 1.22 times the sum of their covalent radii plus 0.1 Å, and hollows of different stacking aren't told apart. Wavenumbers are with the slab held still, so by the reduced mass the stretch of a bond to one of its atoms is too low, by up to about half where that atom is much the lighter. The layer is held still too, so the stretch of a heavy atom's bond to one of its light atoms can be several times too low. The layer's copies are spectators, and whatever the equation names is added to them. Every structure has that same count, which stay whole on the slab but are arranged anew, and its energy is taken against the layer alone, as its own search arranged it, which needn't be the lowest way. What is added can squeeze the spectators into the rest of a small cell, which can cost more than on a wide face at this coverage. Only a metal atom that is added, bare or in a complex, may bond to spectators, and not if one of its ligands is their like. Any other bond to one counts as another species, and so as another step. Whether such a layer would form, or last at a process's temperature, isn't tested here. Each reactant and product is at its lowest found, in a cell of its own with the whole layer. But SiH2I2* was sought by landing the free molecule, so a lower form may lie behind a barrier. A path may pass through such a form, and the values still count from the given one.", "the_layer_alone_in_rev-vdW-DF2": {"copies_by_their_bonds": {"Cl to 1 Si": 8, "Cl to 2 Rh": 6}}, "search": "The learned potential PET-MAD began 18 scans and 40 guesses with the bonds half made, tried tops in 64 further arrangements of the spectators, and refined the lowest. DFT tried 2 of its lowest paths, and a lower one may exist. Moves between sites, of the spectators too, are taken to be faster than the step.", "known_errors": ["Against 15 barriers of small molecules on Ru, Rh, Ir and NiAl, derived from measurements (three are those of functionals that match molecular beams, one of them RPBE), the mean absolute error was 0.41 eV (46% of the mean size) in rev-vdW-DF2, 0.50 (55%) in r²SCAN+rVV10, 0.35 (39%) in optB88-vdW and 0.16 (18%) in RPBE. On average rev-vdW-DF2 put the 7 from the gas 0.56 eV (77%) too low, the 5 splittings on the surface 0.29 eV (31%) too low and the 3 recombinations 0.28 eV (22%) too high. In rev-vdW-DF2, 29 differences between them of over 0.2 eV (0.87 on average) were 58% off, and 86% had the right sign. So rev-vdW-DF2 missed our pass mark (0.2 eV and 25%, with differences under 50% off and 85% right in sign). RPBE met it. Trends between faces are barely tested. No measured case had a halogen, a precursor or a large ligand, or was on Mo or a silicide.", "That check is of clean faces. Among spectators only two values were checked, water's binding among O on Ru and CO's barrier to burning among O on Rh (with 0.44 of a layer, against the measured 0.5), and the mean absolute error was 0.18 eV (20% of the mean size) in rev-vdW-DF2, 0.33 (37%) in r²SCAN+rVV10, 0.18 (21%) in optB88-vdW and 0.27 (30%) in RPBE. These are too few for a pass.", "A lower arrangement may exist. A fragment that is no step's reactant has seldom had such a start.", "Of 161 random states and tops on covered faces, a search twice as long from another seed found one lower by over 0.1 eV for 29 (18%), by 1.12 eV at most, and only a higher one for 25. It found one for 1 of the 2 that had none.", "In 14 random cases with no spin in the narrower cells, VASP's r²SCAN+rVV10 gave the saddles' heights over their two ends within 0.008 eV of this program's on average (1.0% of their mean size), and 0.04 eV at worst."], "outcome": "On the lowest proposed path DFT found no saddle, and its products relaxed straight back to the reactants. The path may rise further, so the barrier is a lower bound for it. The top is no stationary point: DFT relaxed it with its reacting coordinates held where PET-MAD's path was highest, and with springs on any other bond within the adsorbate that was about to part.", "top_above_the_reactants_eV": {"covered": {"rev-vdW-DF2": 0.51, "r²SCAN+rVV10": 0.58, "optB88-vdW": 0.51, "RPBE": 0.47, "range": "0.11 eV, 21% of their mean size (0.07 eV without RPBE)"}, "clean": {"rev-vdW-DF2": 0.04, "r²SCAN+rVV10": 0.05, "optB88-vdW": 0.07, "RPBE": -0.05}}, "top_above_the_free_molecule_eV": {"covered": {"rev-vdW-DF2": -0.21, "r²SCAN+rVV10": -0.18, "optB88-vdW": -0.02, "RPBE": 1.95, "range": "2.16 eV, 366% of their mean size (0.19 eV without RPBE)", "signs": "differ, but only by RPBE's"}, "clean": {"rev-vdW-DF2": -0.73, "r²SCAN+rVV10": -0.78, "optB88-vdW": -0.76, "RPBE": 0.23}}, "top_above_the_products_eV": {"covered": {"rev-vdW-DF2": 1.42, "r²SCAN+rVV10": 1.58, "optB88-vdW": 1.35, "RPBE": 1.28, "range": "0.30 eV, 21% of their mean size (0.23 eV without RPBE)"}, "clean": {"rev-vdW-DF2": 1.45, "r²SCAN+rVV10": 1.61, "optB88-vdW": 1.38, "RPBE": 1.27}}, "reaction_energy_eV": {"covered": {"rev-vdW-DF2": -0.91, "r²SCAN+rVV10": -0.99, "optB88-vdW": -0.85, "RPBE": -0.81, "range": "0.18 eV, 20% of their mean size (0.14 eV without RPBE)", "signs": "agree"}, "clean": {"rev-vdW-DF2": -1.41, "r²SCAN+rVV10": -1.56, "optB88-vdW": -1.31, "RPBE": -1.32}}, "rates": {"about": "By transition-state theory, at kT/h over the highest in free energy of the top and the two sides, with no tunnelling, diffusion or count of equivalent paths. Where two fragments meet, a constant is per site, and is to be multiplied by both coverages. The adsorbate's atoms vibrate harmonically on a rigid slab, with imaginary modes and those under 50 cm⁻¹ raised to that, which understates the entropy of what is loosely bound. They leave out the layer's own vibrations and the entropy of its arrangements.", "°C": [200, 300, 400], "forward": {"rev-vdW-DF2_zero_point_change_to_the_top_eV": -0.04, "rev-vdW-DF2_prefactor_over_the_top_at_300_°C_per_s": "8.9e+12", "log10_rate_constant_per_s": {"rev-vdW-DF2": [7.9, 8.8, 9.5], "r²SCAN+rVV10": [7.2, 8.2, 9.0], "optB88-vdW": [8.0, 8.9, 9.5], "RPBE": [8.3, 9.2, 9.8], "range": [1.1, 1.0, 0.8], "range_without_RPBE": [0.8, 0.7, 0.5]}}, "backward": {"rev-vdW-DF2_zero_point_change_to_the_top_eV": -0.02, "rev-vdW-DF2_prefactor_over_the_top_at_300_°C_per_s": "6.1e+12", "log10_rate_constant_per_s": {"rev-vdW-DF2": [-2.1, 0.5, 2.3], "r²SCAN+rVV10": [-3.8, -0.9, 1.2], "optB88-vdW": [-1.4, 1.1, 2.8], "RPBE": [-0.6, 1.7, 3.4], "range": [3.2, 2.6, 2.2], "range_without_RPBE": [2.4, 2.0, 1.6]}}, "from_the_gas": {"about": "Of an ideal gas that is trapped at every collision, and then either leaves or takes this step, on 15 sites a nm². It assumes a free way to where the path begins, which may be a ready hole in the layer, so the real chance may be orders of magnitude lower.", "collisions_per_site_and_s_at_10_Pa": [4800.0, 4400.0, 4000.0], "log10_chance_per_collision_if_the_way_in_is_free": {"rev-vdW-DF2": [-2.7, -3.0, -3.2], "r²SCAN+rVV10": [-3.1, -3.3, -3.5], "optB88-vdW": [-4.8, -4.7, -4.7], "RPBE": [-25.7, -22.0, -19.4], "range": [23.0, 19.0, 16.2], "range_without_RPBE": [2.1, 1.7, 1.5]}}}, "in_rev-vdW-DF2": {"apart": {"SiH2I2*": "I to 2 Rh; Si to 2 Rh; H to 1 Rh (×2)", "H*": "H to 1 Rh", "SiHI2*": "Si to 2 Rh; H to 1 Rh; I to 2 Rh"}, "along_the_path": {"before": {"eV_against_the_top_on_the_structures_mesh": -0.51, "parting_Si2–H4_Å": 1.69, "bonded": "Si to 2 Rh; H to 1 Rh (×2); I to 2 Rh"}, "top": {"eV_against_the_top_on_the_structures_mesh": 0.0, "parting_Si2–H4_Å": 2.13, "bonded": "Si to 2 Rh; H to 1 Rh; H to 1 Rh and 1 Si; I to 2 Rh"}}, "at_the_top": {"bonds_to_the_slab_Å": {"Si2–Rh(s)": [2.39, 2.42], "H3–Rh(s)": [1.71], "H4–Rh(s)": [1.64], "H4–Si(s)": [1.89], "I5–Rh(s)": [2.72, 2.77]}, "own_bonds_Å": {"I1–Si2": 2.46, "Si2–H3": 1.75, "Si2–I5": 2.67}, "bader_charge_e": 0.53, "bader_charges_e": {"I1": -0.31, "Si2": 1.3, "H3": -0.31, "H4": -0.15, "I5": -0.01}, "work_function_eV": {"the_layer_alone": 6.07, "with_it": 5.62}, "wavenumbers_cm-1": "391i 43 56 78 100 110 120 230 261 404 515 749 907 1614 1635", "to_the_nearest_spectators_Å": ["H3–Cl(l) 2.59", "H4–Cl(l) 2.86", "Si2–Cl(l) 3.34"], "structure_Å": "I1 0.00 0.00 3.62; Si2 0.19 0.49 1.21; H3 -1.53 0.23 1.14; H4 -0.37 -1.06 -0.14; I5 1.47 2.83 1.41; Rh(s) 1.04 -0.52 -0.79; Rh(s) -1.49 0.63 -0.52; Si(s) -0.91 -1.72 -1.83; Rh(s) 0.62 3.96 -0.98; Rh(s) 2.68 1.95 -0.86; Cl(l) -3.91 0.00 2.15; Cl(l) -2.18 -2.92 1.06; Cl(l) 3.33 -0.23 2.11"}}, "notes": ["SiH2I2* is bound differently on the clean face (I to 1 Rh), so the two faces' values are of unlike states.", "On the clean face, the saddle's mode hardly changes the reacting Si–H distance, so it's mainly another motion, such as a turn, a slide or an approach to the slab.", "The two faces' tops are bound in unlike ways, so their difference includes a change of path.", "Where a top lies below the reactants or the products, the barrier is only the rise to the higher of those.", "In RPBE the reactant lies above the free molecule at this structure, so barriers and rates from that state mean little there."], "doubts": ["The barrier to getting through the layer from the gas has no estimate here, and may be what limits this step.", "Some of these results are doubtful; see the notes after them."], "notes_on_the_results": {"doubts": ["In rev-vdW-DF2 1 of 5 starts of SiH2I2* on the clean face didn't stay as they were. The lowest of those became SiHI2* + H*, 0.65 eV below the given state, which may be short-lived.", "On PET-MAD 15 of 112 starts of SiH2I2* on the clean face broke up, so it may split as it lands. Its state is only the lowest that stayed whole.", "In rev-vdW-DF2 3 of 5 starts of SiHI2* on the clean face didn't stay as they were. The lowest of those became SiHI* + I*, 0.43 eV below the given state, which may be short-lived."]}, "run_times": ["a search for a fragment's layers with the learned potential PET-MAD (116 atoms): 2,883 s on 16 vCPUs (AMD EPYC).", "anneals by molecular dynamics, and relaxations with a learned potential, and not DFT (110 atoms): 41 s on one shared H100.", "relaxations with a learned potential, and not DFT (110 atoms): 1 s on one shared H100.", "rev-vdW-DF2 relaxation of a slab in our DFT code, 5 runs (110 atoms): 100 to 317 s each on 16 vCPUs (AMD EPYC, Intel Xeon).", "rev-vdW-DF2 single point on a slab in our DFT code, with a search for lower electronic states, 4 runs (110 to 115 atoms): 44 to 336 s each on 16 vCPUs (AMD EPYC, Intel Xeon).", "a search for a fragment's poses with the learned potential PET-MAD (101 atoms): 701 s on 16 vCPUs (AMD EPYC).", "a search for a step's saddles with the learned potential PET-MAD, 2 runs (101 to 115 atoms): 1,677 to 1,846 s each on 16 vCPUs (AMD EPYC, Intel Xeon).", "a search for a fragment's poses among spectators with the learned potential PET-MAD (115 atoms): 397 s on 16 vCPUs (AMD EPYC).", "rev-vdW-DF2 search for a saddle and its ends in our DFT code, with the learned potential PET-MAD choosing the steps (115 atoms): 2,520 s on 16 vCPUs (AMD EPYC).", "r²SCAN+rVV10 single point on a slab in our DFT code, with a search for lower electronic states, 2 runs (110 to 115 atoms): 203 to 350 s each on 16 vCPUs (Intel Xeon).", "optB88-vdW single point on a slab in our DFT code, with a search for lower electronic states, 2 runs (110 to 115 atoms): 46 to 144 s each on 16 vCPUs (AMD EPYC, Intel Xeon).", "RPBE single point on a slab in our DFT code, with a search for lower electronic states, 2 runs (110 to 115 atoms): 42 to 61 s each on 16 vCPUs (Intel Xeon).", "rev-vdW-DF2 force constants of an adsorbate by finite differences in our DFT code (115 atoms): 513 s on 16 vCPUs (AMD EPYC)."]}